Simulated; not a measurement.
{"formula": "TiO(SO4)", "space_group": "C2/c", "property": "surface energy and band edges", "of": {"face": "(0 2 1)", "terminations": ["half a plane of O, with S at 1.43 Å, 2 O (out of O2S) at 1.82 Å, half a plane of O at 2.16 Å, O at 2.35 Å, Ti (out of TiO) at 2.98 Å and TiO2 at 3.39 Å beneath it as cut", "O (out of TiO), with half a plane of O at 0.95 Å, S (out of O2S) at 1.24 Å, 2 O at 1.84 Å, O at 2.23 Å, Ti at 2.45 Å, O at 2.66 Å, half a plane of O at 3.07 Å and S at 3.28 Å beneath it as cut"]}, "method": {"name": "r²SCAN on a slab, with HSE06 for the band edges that are marked so", "program": "dft", "known_error": "In our tests on ten faces, ionisation energies were on average 0.4 eV off in HSE06 and 0.8 in r²SCAN, and up to 1.1 and 1.7 too low (MgO), and seven faces' affinities 0.3 and 0.4 eV off on average, and up to 0.9 and 1.2; the surface energy is untested."}, "notes": ["The band edges are the crystal's own, and leave out the face's states in the gap, which either side may hold.", "The cut isn't flat, but goes round some atoms.", "The cut breaks 8.3 Ti–O (1.86 to 2.15 Å) bonds per nm², for the two new faces together.", "The slab's two sides differ, so its energy and stress are their means, and any pair of numbers is in the order of the terminations.", "The slab is bare and stoichiometric. A learned potential (PET-OMat) chose its cut and starting positions, from which r²SCAN relaxed it, with its middle held. A reconstruction may have been missed.", "The remaining notes are on the crystal's structure and ground state.", "In a wide-gap oxide of Ti, V, Nb, Ta, Mo or W, the gap in r²SCAN is typically 0 to 15% below the measured edge of absorption, by our tests."], "caution": "Some of these results are doubtful; see the notes after them.", "structure": {"cell": {"a": 5.145, "b": 13.783, "c": 9.489, "beta": 89.94}, "sites": [["Ti", "4c", 0.25, 0.25, 0], ["Ti", "4e", 0, 0.0887, 0.25], ["S", "8f", 0.2499, 0.3919, 0.4331], ["O", "8f", 0.0092, 0.3481, 0.0851], ["O", "8f", 0.0515, 0.1851, 0.5912], ["O", "8f", 0.201, 0.1709, 0.1566], ["O", "8f", 0.2219, 0.0313, 0.6698], ["O", "8f", 0.2268, 0.0699, 0.4216]], "relaxed_in": "r²SCAN", "starting_structure": "a calculated one from the Materials Project", "slab": {"atoms": 84, "thickness_A": 16.7, "surface_cell": {"a": 5.15, "b": 12.0, "gamma": 77.7}}}, "values": {"mean_surface_energy_J_per_m2": 0.69, "ionisation_energy_eV": [9.23, 10.2], "electron_affinity_eV": [6.14, 7.11], "ionisation_energy_hse06_eV": [10.08, 11.15], "electron_affinity_hse06_eV": [5.77, 6.84], "filled_surface_states_above_valence_top_eV": 1.31, "mean_tensile_surface_stress_averaged_over_directions_N_per_m": 0.8, "outer_atoms_move_out_from_slab_middle_A": [{"O": 0.02}, {"O": -0.19}]}, "ground_state": {"method": "r²SCAN", "program": "dft", "energy_above_hull_meV_per_atom": 0, "magnetic_order": "none"}, "notes_on_the_results": {"notes": ["Relaxing moves O atoms by up to 2.3 Å, so the values are of a face that has rearranged, and may no longer end as it was cut.", "The surface stress isn't converged with thickness: a thinner slab gives 0.5 N/m."]}, "run_times": {"this_property": ["The learned potential PET-OMat, first guess at the structure, which DFT may not use (28 atoms): 16 s on 4 vCPUs (AMD EPYC).", "The learned potential PET-OMat, screening and relaxations of candidate slabs, 4 runs: from 5.5 min (at most 128 atoms, 1 face) to 12 min (at most 128 atoms, 13 faces) on 16 vCPUs, summing to 31 min.", "r²SCAN relaxation in a fixed cell (56 atoms, 8 k-points, cell with vacuum, 7 steps): 4 s on one H100 GPU.", "r²SCAN relaxation in a fixed cell, 5 runs (cell with vacuum): from 31 s (56 atoms, 12 k-points, 8 steps) to 76 s (84 atoms, 8 k-points, 9 steps) on 16 vCPUs, summing to 4.5 min.", "r²SCAN single point, 11 runs (cell with vacuum): from 7 s (56 atoms, 6 k-points) to 54 s (84 atoms, 8 k-points) on 16 vCPUs, summing to 5.1 min.", "r²SCAN single point, 3 runs (28 atoms): from 18 s (40 k-points) to 28 s (36 k-points) on 4 vCPUs, summing to 72 s.", "r²SCAN single point with band energies, 3 runs (84 atoms, cell with vacuum): from 72 s (12 k-points, bands at 22 k-points) to 1.9 min (12 k-points, bands at 29 k-points) on 16 vCPUs, summing to 4.8 min.", "r²SCAN single point with band energies, 2 runs (28 atoms, 24 k-points, bands at 1 k-point): 10 s each on 4 vCPUs (AMD EPYC).", "HSE06 single point with band energies (28 atoms, 24 k-points, bands at 3 k-points): 32 s on 16 vCPUs (AMD EPYC).", "HSE06 single point, 3 runs (56 atoms, cell with vacuum): from 57 s (3 k-points) to 74 s (6 k-points) on 16 vCPUs (AMD EPYC), summing to 3.3 min.", "Together these used 13 vCPU-hours and 4 s of an H100.", "These runs were for 3 cuts of its faces together."]}}